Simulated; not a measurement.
{"formula": "Ag2RhF8", "space_group": "C2/m", "property": "a calculation that gave no result", "of": {"calculation": "magnetocrystalline anisotropy", "settings": {"functional": "r2SCAN", "self-consistent": false}}, "method": {"name": "magnetocrystalline anisotropy, for the crystal as relaxed in r²SCAN", "program": "dft"}, "notes": ["The remaining notes are on the crystal's structure and ground state.", "r²SCAN can choose the wrong magnetic order, or give one to a crystal that really has none."], "caution": "The crystal's structure or ground state is in some doubt; see the notes after the results.", "structure": {"cell": {"a": 9.084, "b": 7.367, "c": 4.537, "beta": 85.44}, "sites": [["Ag", "4i", 0.3629, 0, 0.2609], ["Rh", "2a", 0, 0, 0], ["F", "4i", 0.1331, 0, 0.311], ["F", "4i", 0.4067, 0, 0.7509], ["F", "8j", 0.1215, 0.1823, 0.8142]], "relaxed_in": "r²SCAN", "starting_structure": "a calculated one from the Alexandria database"}, "ground_state": {"method": "r²SCAN", "program": "dft", "energy_above_hull_meV_per_atom": 43, "magnetic_order": "antiferromagnetic"}, "notes_on_the_results": {"notes": ["The anisotropy is not settled, since second variation couldn't be solved, and self-consistent runs alone aren't made for an order of so low a symmetry. The finest k-mesh has 50 points, with a smearing of 0.05 eV.", "The remaining notes are on the crystal's structure and ground state.", "Without a U, the gap in r²SCAN of a compound with moments on an open d shell can be several times too narrow.", "The ground state leaves out spin–orbit coupling, which is strong on Rh, and can change or remove the moments, and with them the order and any gap."]}, "run_times": {"this_calculation": ["r²SCAN single point with force-theorem magnetic anisotropy, stopped by an error (22 atoms, 50 k-points, spin-polarised): 40 s on 16 vCPUs (AMD EPYC).", "r²SCAN single point (22 atoms, 50 k-points, spin-polarised): 26 s on 16 vCPUs (AMD EPYC).", "pymatgen, Ewald sums of magnetic dipoles: 1 s on 4 vCPUs (AMD EPYC).", "Together these used 18 vCPU-minutes."]}}